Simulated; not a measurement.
{"formula": "Ti5GaTe2", "space_group": "I4/mcm", "property": "relaxed structure and formation energy", "method": {"name": "r²SCAN", "program": "dft", "known_error": "On compounds other than oxides and halides in our tests, it missed measured formation enthalpies by 0.06 eV per atom and volumes by 1.6% on average. Its competing phases and elements may have used any of our builds. Put on one zero, their energies agreed within 0.13 meV per atom in nine of ten, but about one magnetic run in fifty ended in another state."}, "notes": ["A learned potential took the relaxation's first steps, and DFT finished it. No distortion of lower symmetry was looked for, except any that an order of spins or orbitals brings, so the crystal may be unstable against one.", "The values with spin–orbit coupling rest on a further run, with no atom moved and the spins started along c. All the others leave it out.", "The hull is built from a list of measured and predicted phases of these elements, in the same method. Most of those were relaxed by a learned potential and then loosely by DFT, which in a few left the potential's cell as it was.", "In our tests the cohesive energies of 22 transition metals missed by 0.4 eV per atom on average, and a compound carries its elements' errors in proportion.", "The states at the Fermi level are averaged over about 0.1 eV.", "A label such as Ti1 counts that element's sites, in the structure's order.", "Our list of phases has no other structure of this formula, so none was compared."], "caution": "Some of these results are doubtful; see the notes after them.", "structure": {"cell": {"a": 10.377, "c": 5.203}, "sites": [["Ti", "4b", 0, 0.5, 0.25], ["Ti", "16k", 0.0735, 0.2157, 0], ["Ga", "4a", 0, 0, 0.25], ["Te", "8h", 0.1639, 0.6639, 0]], "relaxed_in": "r²SCAN", "before_relaxation": {"source": "a guess, made by putting other elements into another crystal's structure, and relaxing or resizing it with learned potentials", "space_group": "I4/mcm", "cell": {"a": 10.396, "c": 5.16}, "sites": [["Ti", "4b", 0, 0.5, 0.25], ["Ti", "16k", 0.0744, 0.2168, 0], ["Ga", "4a", 0, 0, 0.25], ["Te", "8h", 0.164, 0.664, 0]]}}, "values": {"formation_energy_eV_per_atom": -0.596, "energy_above_hull_meV_per_atom": 20, "cohesive_energy_eV_per_atom": 4.45, "band_gap_eV": 0.0, "states_at_fermi_level_per_eV_per_atom": 0.85, "unenhanced_sommerfeld_coefficient_mJ_per_K2_per_mol_of_atoms": 2.0, "density_g_per_cm3": 6.69, "volume_Å3_per_atom": 17.51, "magnetic_order": "ferromagnetic", "kind_of_order_is_decided_in_this_method": false, "net_moment_μB_per_formula_unit": 0.56, "formation_energy_with_spin_orbit_eV_per_atom": -0.59, "band_gap_with_spin_orbit_eV": 0.0, "states_at_fermi_level_with_spin_orbit_per_eV_per_atom": 0.85, "dimensions_of_bonding": 3, "is_polar": false, "nearest_neighbours_Å": {"Ga–Ga": 2.6, "Ti–Ti": 2.6, "Ti–Ga": 2.7, "Ti–Te": 2.74}, "neighbours": {"Ti1": "10 Ti (2 at 2.60 and 8 at 3.31 Å) and 4 Te at 2.74 Å [TiTe₄ tetrahedron, angles 103 to 123°]", "Ti2": "2 Ga at 2.70 Å, 4 Te (1 at 2.76, 1 at 2.78 and 2 at 3.03 Å) and 9 Ti at 3.02 to 3.34 Å", "Ga": "2 Ga at 2.60 Å and 8 Ti at 2.70 Å", "Te": "10 Ti at 2.74 to 3.03 Å"}, "lowest_mixture_of_other_formulas": [{"formula": "Ti5Te4", "space_group": "I4/m", "share_of_atoms": 0.562, "formation_energy_eV_per_atom": -0.788, "structure_is_from": "the Materials Project"}, {"formula": "Ti3Ga", "space_group": "P6_3/mmc", "share_of_atoms": 0.25, "formation_energy_eV_per_atom": -0.346, "structure_is_from": "the Materials Project"}, {"formula": "Ti2Ga", "space_group": "P6_3/mmc", "share_of_atoms": 0.188, "formation_energy_eV_per_atom": -0.46, "structure_is_from": "the Materials Project"}], "energy_above_that_mixture_meV_per_atom": 20}, "notes_on_the_results": {"notes": ["Through its 4 Te, Ti1 shares edges with 10 Ti, and corners with 16 Ti (Ti–Te–Ti 118 to 137°). Through its 4 Te, Ti2 shares a face with 1 Ti, edges with 8 Ti, and corners with 17 Ti (Ti–Te–Ti 74 to 172°). That count leaves out Ga.", "The formation energy is relative to ω-Ti (lower in r²SCAN than its usual form), α-Ga and trigonal Te.", "The relaxed crystal is itself among the listed phases, one built by analogy with a form of Ti₅GaSb₂.", "The magnetic order is undecided, since the lowest states are too close to rank with confidence. DFT often gives a metal weak moments that the real one lacks, so this one's may not be real."]}, "run_times": {"relaxation_and_ground_state": ["The learned potential PET-MAD, first guess at the structure, which DFT may not use (16 atoms): 13 s on 4 vCPUs (Intel Xeon).", "r²SCAN single point, 5 runs (16 atoms): from 23 s (160 k-points, light settings) to 51 s (160 k-points, spin-polarised, light settings) on 4 vCPUs (Intel Xeon), summing to 3.3 min.", "r²SCAN single point, 5 runs (spin-polarised): from 29 s (32 atoms, 80 k-points, light settings) to 80 s (16 atoms, 160 k-points, light settings) on 16 vCPUs (Intel Xeon), summing to 3.7 min.", "r²SCAN relaxation, 2 runs (16 atoms): 21 s (160 k-points, spin-polarised, 5 steps) and 30 s (320 k-points, 4 steps) on 16 vCPUs (Intel Xeon).", "r²SCAN single point with band energies (16 atoms, 320 k-points, bands at 129 k-points, spin-polarised): 1.7 min on 16 vCPUs (Intel Xeon).", "r²SCAN single point with density of states (16 atoms, 81 k-points, 648-point k-mesh for the density of states, spin-polarised): 36 s on 16 vCPUs (Intel Xeon).", "r²SCAN+SOC single point with density of states (16 atoms, 81 k-points, 648-point k-mesh for the density of states): 89 s on 16 vCPUs (Intel Xeon).", "Together these used 2.4 vCPU-hours."]}}